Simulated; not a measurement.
{"formula": "Sm", "space_group": "R-3m", "property": "relaxed structure and ground state", "method": {"name": "r²SCANh", "program": "our DFT code", "in_general": "The crystal is relaxed with density functional theory in our DFT code, a plane-wave PAW code, using r²SCANh, a hybrid of r²SCAN with a tenth of exact exchange, with spin. DFT starts from a learned potential's guess (PET-MAD or PET-OMat) where that lies near the starting structure, and from the starting structure too where the guess goes far. A few collinear magnetic orders are tried wherever a moment survives, and the relaxation keeps the starting symmetry unless such an order lowers it. All this is at 0 K, for perfectly ordered crystals, without zero-point energy, spin–orbit coupling, a Hubbard U or long-range dispersion forces. Here r²SCAN relaxes each crystal first and searches its magnetic orders. r²SCANh then relaxes it again on a coarser k-mesh, and its energy is corrected to the usual mesh by the change that r²SCAN shows between the two. That leaves an error of about 2 meV per atom in an insulator, and up to 20 in a metal. Where both functionals give a crystal no moments and a gap of over 0.15 eV, and r²SCAN shows that the coarser mesh displaces its structure, that is corrected in the same way.", "caveats": ["Holding 4f in the core can leave false steps in formation energy against La and Lu, which keep it in the valence. We haven't measured them in r²SCANh. A frozen 4f shell overstates the lanthanides' contraction. In our r²SCAN tests against measured cells, insulators' volumes were typically 2% too large with Pr or Nd and 1 to 2% too small with Dy to Tm, against 0.5% too large with Y, La or Lu.", "Our PAW files hold the 4f electrons of Sm in the core, as those of a trivalent ion, so its 4f moments and levels are left out unless a method treats that shell by name."]}, "notes": ["Sm is calculated as trivalent, with its 4f electrons held in the core, so their moment and levels are left out. Its PAW file is pslibrary's, regenerated by Quantum ESPRESSO 7.5's atomic code with an added f projector that was set by agreement with VASP.", "Holding 4f in the core can leave false steps in formation energy against La and Lu, which keep it in the valence. We haven't measured them in r²SCANh. A frozen 4f shell overstates the lanthanides' contraction. In our r²SCAN tests against measured cells, insulators' volumes were typically 2% too large with Pr or Nd and 1 to 2% too small with Dy to Tm, against 0.5% too large with Y, La or Lu.", "r²SCANh began from r²SCAN's result, and ran on a coarser k-mesh. Its energy is corrected to the usual mesh by the change that r²SCAN shows between the two, which in a metal leaves it uncertain by 5 to 20 meV per atom."], "values": {"volume_Å3_per_atom": 35.23, "density_g_per_cm3": 7.09, "formation_energy_eV_per_atom": 0.0, "band_gap_eV": 0.0, "magnetic_order_without_4f_moments": "antiferromagnetic", "net_spin_moment_without_4f_moments_μB_per_formula_unit": 0.0, "largest_atomic_spin_moment_without_4f_moments_μB": 0.29}, "structure": {"cell": {"a": 3.705, "c": 26.672}, "sites": [["Sm", "3a", 0, 0, 0], ["Sm", "6c", 0, 0, 0.2228]], "relaxed_in": "r²SCANh", "starting_structure": "a measured one from the Crystallography Open Database", "before_relaxation": {"space_group": "R-3m", "cell": {"a": 3.621, "c": 26.249}, "sites": [["Sm", "3a", 0, 0, 0], ["Sm", "6c", 0, 0, 0.2222]]}}, "measured": ["Measured at an unlisted temperature: a = 3.621 Å and c = 26.249 Å (Daane et al., Acta Crystallographica, 1954; COD 9014498). The relaxed volume is 6.4% larger. In the measured cell, the relaxed fractional coordinates put every atom within 0.02 Å of its measured place."], "notes_on_the_results": {"notes": ["Relaxed Sm: space group R-3m, 3 atoms in the primitive cell, 35.23 Å³ per atom, 7.09 g/cm³", "Neighbours: Sm1 has 12 Sm (6 at 3.64 and 6 at 3.71 Å) [cuboctahedron]. Sm2 has 12 Sm (3 at 3.64, 3 at 3.68 and 6 at 3.71 Å) [anticuboctahedron].", "Formation energy: 0.000 eV per atom, from rhombohedral Sm (space group R-3m, with weak antiferromagnetic 5d moments in r²SCANh).", "Magnetism: antiferromagnetic, with no net moment. Spins are opposed in all of the Sm2–Sm2 pairs at 3.68 Å and in none at 3.71 Å. The spins form alternating (001) layers, 3.0 to 5.9 Å apart. The moments within atomic spheres, whose radii are about 0.4 of each atom's shortest bond and so grow with it, are Sm2 ±0.29 μB. Sm's 4f moment is left out, since its 4f electrons are held in the core. This order is the lowest that a search in r²SCAN found from six collinear starts. In r²SCAN itself, the best order with opposed spins lies 21 meV per magnetic atom below the state without moments.", "r²SCAN had relaxed the crystal to 34.46 Å³ per atom.", "Band gap (r²SCANh): none, so it is a metal."]}, "run_times": {"this_calculation": ["Our DFT code, r²SCAN single point, 9 runs: from 6 s (3 atoms, 392 k-points, light settings) to 40 s (6 atoms, 196 k-points, spin-polarised, light settings) on 4 vCPUs, summing to 2.6 min.", "Our DFT code, r²SCAN single point (3 atoms, 2,700 k-points, spin-polarised): 25 s on 16 vCPUs (AMD EPYC).", "Our DFT code, r²SCAN relaxation, 3 runs (3 atoms, 432 k-points, spin-polarised): from 22 s to 68 s (both of those: 5 steps) on 4 vCPUs, summing to 1.9 min.", "Our DFT code, r²SCAN relaxation, 2 runs (3 atoms, 2,700 k-points, 4 steps): 8 s and 57 s (spin-polarised) on 16 vCPUs.", "Our DFT code, r²SCANh single point, 2 runs (3 atoms, 432 k-points): 1.9 min and 3.5 min (spin-polarised) on 16 vCPUs (AMD EPYC).", "Our DFT code, r²SCANh relaxation (3 atoms, 432 k-points, spin-polarised, 4 steps): 10 min on 16 vCPUs (AMD EPYC).", "Together these used 4.9 vCPU-hours."]}}